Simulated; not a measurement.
{"formula": "RbBiGeS4", "space_group": "P2_1/c", "property": "the band gap in LAK, TASK, mTASK or HLE17, semilocal stand-ins for a hybrid", "method": {"name": "a meta-GGA made for gaps, starting from the crystal as relaxed in r²SCAN+rVV10", "program": "VASP 6.6.1", "settings": {"functional": "LAK"}, "run_in": "LAK", "in_general": "Each meta-GGA is self-consistent on the ground state's structure and magnetic order, without spin–orbit coupling. Against measured gaps, our mean signed errors for s–p semiconductors and for insulators over 4.5 eV were: TASK +0.1 and −0.5 eV, mTASK +0.4 and +0.5, LAK −0.2 and −2.4, HLE17 −0.3 and −1.7, and r²SCAN −0.6 and −2.5. All were low for oxides with empty d shells, and TASK averaged −0.7 in oxides and fluorides. VASP gives the levels, and our own scripts find the band edges. Any check in GPAW calls Libxc through a wrapper of our own for LAK and HLE17, and makes some of its PAW files afresh."}, "values": {"band_gap_in_LAK_in_eV": 2.41, "excess_of_the_least_direct_gap_over_the_band_gap_in_LAK_in_eV": 0.09}, "structure": {"cell": {"a": 6.57, "b": 6.784, "c": 17.804, "beta": 108.32}, "sites": [["Rb", "4e", 0.225, 0.2505, 0.466], ["Bi", "4e", 0.2626, 0.2052, 0.2205], ["Ge", "4e", 0.2936, 0.7306, 0.8413], ["S", "4e", 0.0859, 0.7527, 0.4167], ["S", "4e", 0.0858, 0.6734, 0.7174], ["S", "4e", 0.4735, 0.5124, 0.1355], ["S", "4e", 0.5025, 0.0037, 0.1445]], "relaxed_in": "r²SCAN+rVV10", "starting_structure": "a measured one from the Crystallography Open Database"}, "notes_on_the_results": {"notes": ["Band gap in LAK, by VASP, on the structure that r²SCAN+rVV10 gave: 2.41 eV, indirect, from a point near k = (0.22, 0.17, −0.46) to the zone-boundary point k = (0.5, 0, 0). The least direct gap is 2.50 eV, at the zone-boundary point k = (0.5, 0, 0). Here k is in the reciprocal axes of the conventional cell.", "Band gap in r²SCAN+rVV10 itself, by our DFT code in the ground state: 2.11 eV, indirect, from a point near k = (0.21, 0.17, −0.46) to the zone-boundary point k = (0.5, 0, 0)."]}, "run_times": {"this_calculation": ["VASP, LAK ground state and band-edge search (28 atoms, 12 k-points): 48 min on 16 vCPUs (AMD EPYC)."]}}